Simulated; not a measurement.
{"formula": "Tm4O4(BO3)Cl", "space_group": "P2_1/c", "property": "orbital make-up of the electronic states", "method": {"name": "r²SCAN, with Löwdin's projections of the states", "program": "our DFT code", "known_error": "In our tests on 61 crystals, our DFT code and VASP agreed within 0.05 eV on a centre and 1 point on a share nine times in ten, but another choice of orbitals often changes a share by 10 to 60% of itself, and typically moves a centre by 0.1 eV, or by 0.3 for an early metal's d and 0.7 for a metal's p."}, "notes": ["Our DFT code projects the states on free atoms' orbitals, made orthogonal by Löwdin's method, and our own script averages over energy, so counts and shares are approximate.", "A shell's centre is the mean energy of the middle 80% of its filled states, over all its element's atoms, and its marks are the means around their 10% and 90% points. Its count includes its share of the bonds, so a formally empty shell has one too.", "What a shell has below the lowest energy that is counted, as in the 2s bands of N, O and F, is left out, so its count can be short.", "Energies are from the valence-band top, and states are counted down to −12 eV. A shell may have gaps between its marks, so its centre is a mean and needn't be a level. Weight in a distant band can pull a mark far out, and the centre too.", "The shares of the highest filled and the lowest empty state are means over any states that are degenerate with them. Those within 0.3 eV can differ, since a flatter band nearby can outweigh that state.", "The rest of the states lies in shells that aren't named, such as most elements' outer s, or in no orbital, as between the atoms. Most metals' empty p shells aren't projected on, so their neighbours' counts and shares take in part of that weight.", "The d shell of Tm is wide enough to take in part of the neighbours' states, so its weight in the filled states can be too high.", "The remaining notes are on the crystal's structure and ground state.", "Tm is calculated as trivalent, with its 4f electrons held in the core, so their moment and levels are left out. Its PAW file is pslibrary's, regenerated with an added f projector that was set by agreement with VASP.", "Tm's empty 4f level may really lie below the conduction band, and narrow the gap.", "The gap in r²SCAN is usually too narrow, unless a real 4f level lies inside it."], "structure": {"cell": {"a": 8.403, "b": 7.875, "c": 11.953, "beta": 118.92}, "sites": [["Tm", "4e", 0.0677, 0.1403, 0.4184], ["Tm", "4e", 0.0722, 0.6169, 0.4067], ["Tm", "4e", 0.295, 0.1239, 0.7768], ["Tm", "4e", 0.3178, 0.6147, 0.7778], ["B", "4e", 0.3701, 0.1317, 0.0859], ["O", "4e", 0.04, 0.1226, 0.5971], ["O", "4e", 0.0765, 0.6205, 0.5928], ["O", "4e", 0.1809, 0.1176, 0.2825], ["O", "4e", 0.1874, 0.6374, 0.2716], ["O", "4e", 0.2705, 0.1091, 0.9559], ["O", "4e", 0.3869, 0.2072, 0.6334], ["O", "4e", 0.4415, 0.5022, 0.6674], ["Cl", "4e", 0.3802, 0.6552, 0.0293]], "relaxed_in": "r²SCAN", "starting_structure": "a calculated one from the Materials Project"}, "values": {"filled_shells": {"Tm 5d": {"electrons_per_atom": 1.2, "centre_eV": -2.4, "lower_mark_eV": -4.4, "upper_mark_eV": -0.9}, "B 2p": {"electrons_per_atom": 1.0, "centre_eV": -4.71, "lower_mark_eV": -5.3, "upper_mark_eV": -3.4}, "O 2p": {"electrons_per_atom": 4.9, "centre_eV": -2.01, "lower_mark_eV": -4.8, "upper_mark_eV": -0.4}, "Cl 3p": {"electrons_per_atom": 5.5, "centre_eV": -1.92, "lower_mark_eV": -3.2, "upper_mark_eV": -0.6}}, "shares_within_0.3_eV_of_the_valence_band_top_percent": {"O 2p": 89, "Cl 3p": 7, "Tm 5d": 3, "the rest": 2}, "shares_within_0.3_eV_of_the_conduction_band_bottom_percent": {"Tm 5d": 72, "O 2p": 15, "B 2p": 4, "the rest": 9}, "shares_of_the_highest_filled_state_percent": {"O 2p": 87, "Cl 3p": 9, "Tm 5d": 2, "the rest": 2}, "shares_of_the_lowest_empty_state_percent": {"Tm 5d": 74, "O 2p": 15, "B 2p": 3, "the rest": 8}}, "ground_state": {"method": "r²SCAN", "program": "our DFT code", "energy_above_hull_meV_per_atom": 2, "magnetic_order_without_4f_moments": "none"}, "run_times": {"this_property": ["Our DFT code, r²SCAN single point with density of states (52 atoms, 36 k-points, 294-point k-mesh for the density of states): 3.1 min on 16 vCPUs (AMD EPYC)."]}}